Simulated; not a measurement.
{"formula": "La3ZnAl3", "space_group": "C2/m", "property": "Bader charges", "method": {"name": "r²SCAN, with Bader's analysis of the density", "program": "our DFT code", "known_error": "In our tests on over 100 crystals, our DFT code's and VASP's mean charges of an element differed by 0.01 e in the median, and by about 0.3 e at most, in perchlorates, where our DFT code's match a calculation with all the electrons."}, "notes": ["Sites are numbered by element in the order of the structure's list, and are given only where an element's atoms differ by 0.05 e or more.", "A Bader charge is not an oxidation state: in a salt it's usually smaller, and in an alloy it also counts how the atoms share the space.", "Our own script averages the atoms' charges, and gives any maximum of the density on a bond between two like atoms of a non-metal or metalloid to those atoms.", "Electrons between the atoms, as in an electride, count as an atom's unless the density has a maximum there."], "caution": "The crystal's structure or ground state is in some doubt; see the notes after the results.", "structure": {"cell": {"a": 11.202, "b": 4.718, "c": 15.455, "beta": 113.55}, "sites": [["La", "4i", 0.0384, 0, 0.2806], ["La", "4i", 0.1781, 0, 0.5863], ["La", "4i", 0.3347, 0, 0.8863], ["Zn", "4i", 0.3599, 0, 0.1039], ["Al", "4i", 0.0893, 0, 0.9586], ["Al", "4i", 0.3258, 0, 0.2622], ["Al", "4i", 0.4653, 0, 0.5721]], "relaxed_in": "r²SCAN", "starting_structure": "a calculated one from the Alexandria database"}, "values": {"mean_charges_e": {"La": 1.18, "Zn": -1.06, "Al": -0.83}, "charges_of_unlike_sites_e": {"La1": 1.15, "La2": 1.13, "La3": 1.28, "Al1": -0.34, "Al2": -0.98, "Al3": -1.17}, "mean_basin_volumes_Å3": {"La": 26.8, "Zn": 24.5, "Al": 27.4}}, "ground_state": {"method": "r²SCAN", "program": "our DFT code", "energy_above_hull_meV_per_atom": 41, "magnetic_order": "ferromagnetic", "kind_of_order_is_decided_in_this_method": false}, "notes_on_the_results": {"notes": ["The remaining notes are on the crystal's structure and ground state.", "The magnetic order is undecided, since a rougher run with opposed spins, which are slight within the atomic spheres, ended near or below parallel spins and wasn't followed up. DFT often gives a metal weak moments that the real one lacks, so this one's may not be real."]}, "run_times": {"this_property": ["Our DFT code, r²SCAN single point with Bader charges (14 atoms, 288 k-points, spin-polarised): 78 s on 16 vCPUs (AMD EPYC)."]}}